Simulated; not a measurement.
{"formula": "CaY2Cu2Al7", "space_group": "R-3m", "property": "electric field gradients and quadrupole couplings", "method": {"name": "r²SCAN", "program": "dft", "known_error": "In our tests on 74 crystals, 83 quadrupole couplings of various elements lay typically 10% from the measured ones, and within 25% four times in five, though small ones can be far off."}, "notes": ["The gradients are for atoms at rest. Vzz is the tensor's principal value of largest size. A coupling is the size of eQVzz/h, for the isotope's tabulated quadrupole moment Q (Stone, IAEA, INDC(NDS)-0833, 2021). A site's number counts its element's sites in the structure's order.", "At Ca, Y, Al1 and Al2, a coarser mesh of k-points may change the gradient by up to a quarter, or by 0.04 × 10²¹ V/m² where it is small."], "caution": "Some of these results are doubtful; see the notes after them.", "values": {"sites": {"Ca": {"Vzz_1e21_V_per_m2": 0.98, "asymmetry": 0.0, "isotope": "43Ca", "quadrupole_coupling_size_MHz": 0.963, "highest_NQR_line_MHz": 0.206}, "Y": {"Vzz_1e21_V_per_m2": 2.01, "asymmetry": 0.0}, "Cu": {"Vzz_1e21_V_per_m2": -0.77, "asymmetry": 0.0, "Vzz_axis": "along c", "isotope": "63Cu", "quadrupole_coupling_size_MHz": 4.12, "highest_NQR_line_MHz": 2.06}, "Al1": {"Vzz_1e21_V_per_m2": 1.09, "asymmetry": 0.0, "isotope": "27Al", "quadrupole_coupling_size_MHz": 3.85, "highest_NQR_line_MHz": 1.15}, "Al2": {"Vzz_1e21_V_per_m2": 0.84, "asymmetry": 0.61, "isotope": "27Al", "quadrupole_coupling_size_MHz": 2.98, "highest_NQR_line_MHz": 0.84}}}, "structure": {"cell": {"a": 5.516, "c": 25.357}, "sites": [["Ca", "3a", 0, 0, 0], ["Y", "6c", 0, 0, 0.1424], ["Cu", "6c", 0, 0, 0.3352], ["Al", "3b", 0, 0, 0.5], ["Al", "18h", 0.1637, 0.8363, 0.2549]], "relaxed_in": "r²SCAN", "starting_structure": "a calculated one from the Open Quantum Materials Database"}, "ground_state": {"method": "r²SCAN", "program": "dft", "energy_above_hull_meV_per_atom": 0, "magnetic_order": "none"}, "notes_on_the_results": {"notes": ["At Cu, a coarser mesh of k-points changes the gradient by 9%.", "By Löwdin's projections, Cu's d orbitals hold 9.73 electrons, and dxy + dx²−y² − (dxz + dyz)/2 − dz² is +0.06, with z along the axis of Vzz. These counts move charge from anions to cations, so they compare only between sites with like neighbours, and to about 0.03 electron. A positive imbalance makes Vzz more positive, but uneven p orbitals, which aren't counted, often outweigh it."]}, "run_times": {"this_property": ["r²SCAN single point with electric field gradients (12 atoms, 864 k-points): 9 s on 16 vCPUs (AMD EPYC).", "r²SCAN single point with electric field gradients (12 atoms, 500 k-points): 22 s on 4 vCPUs (AMD EPYC).", "r²SCAN single point (12 atoms, 500 k-points): 20 s on 4 vCPUs (AMD EPYC).", "Together these used 5.2 vCPU-minutes."]}}